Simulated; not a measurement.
{"formula": "SrCo6Ga12", "space_group": "R-3m", "property": "orbital make-up of the electronic states", "method": {"name": "r²SCAN, with Löwdin's projections of the states", "program": "our DFT code", "known_error": "In our tests on 61 crystals, our DFT code and VASP agreed within 0.05 eV on a centre and 1 point on a share nine times in ten, but another choice of orbitals often changes a share by 10 to 60% of itself, and typically moves a centre by 0.1 eV, or by 0.3 for an early metal's d and 0.7 for a metal's p."}, "notes": ["Our DFT code projects the states on free atoms' orbitals, made orthogonal by Löwdin's method, and our own script averages over energy, so counts and shares are approximate.", "A shell's centre is the mean energy of the middle 80% of its filled states, over all its element's atoms, and its marks are the means around their 10% and 90% points. Its count includes its share of the bonds, so a formally empty shell has one too.", "Energies are from the Fermi level, and states are counted down to −12 eV, or −17 for Ga 4s and Ga 4p. A shell may have gaps between its marks, so its centre is a mean and needn't be a level. Weight in a distant band can pull a mark far out, and the centre too.", "Densities of states are of both spins, and are converged to about 5%, except beside narrow peaks and in dips. Those at the Fermi level are averaged over about 0.1 eV, so beside a steep edge they take in its tail.", "The rest of the states lies in shells that aren't named, such as most elements' outer s, or in no orbital, as between the atoms. Most metals' empty p shells aren't projected on, so their neighbours' counts and shares take in part of that weight.", "The empty d shell of Sr is projected on for the shares, and not for the counts.", "The d shell of Sr is wide enough to take in part of the neighbours' states, so its weight at the Fermi level can be too high.", "The remaining notes are on the crystal's structure and ground state.", "r²SCAN puts the magnetic metals Cr, Fe and Co too low in energy beside many of their compounds, so one that has been made can seem unstable, most of all where that element is among its competing phases."], "caution": "The crystal's structure or ground state is in some doubt; see the notes after the results.", "values": {"filled_shells": {"Co 3d": {"electrons_per_atom": 8.0, "centre_eV": -1.62, "lower_mark_eV": -3.3, "upper_mark_eV": -0.6}, "Ga 4s": {"electrons_per_atom": 1.1, "centre_eV": -6.44, "lower_mark_eV": -10.0, "upper_mark_eV": -2.4}, "Ga 4p": {"electrons_per_atom": 2.2, "centre_eV": -3.72, "lower_mark_eV": -8.5, "upper_mark_eV": -0.8}}, "states_at_the_fermi_level_per_eV_per_atom": 0.49, "mean_states_per_eV_per_atom_in_ranges_from_the_fermi_level": {"−1.5 to 0 eV": 1.05, "−0.3 to 0 eV": 0.54, "0 to 0.3 eV": 0.34, "0 to 1.5 eV": 0.34}, "shares_at_the_fermi_level_percent": {"Co 3d": 58, "Ga 4p": 29, "Ga 4s": 6, "Sr 4d": 1, "the rest": 5}, "states_at_the_fermi_level_per_eV_per_atom_of_its_element": {"Sr 4d": 0.14, "Co 3d": 0.9, "Ga 4s": 0.049, "Ga 4p": 0.23}}, "structure": {"cell": {"a": 10.911, "c": 8.415}, "sites": [["Sr", "3a", 0, 0, 0], ["Co", "18h", 0.1389, 0.8611, 0.5902], ["Ga", "18g", 0.3818, 0, 0.5], ["Ga", "18h", 0.0905, 0.9095, 0.3303]], "relaxed_in": "r²SCAN", "starting_structure": "a calculated one from the Alexandria database"}, "ground_state": {"method": "r²SCAN", "program": "our DFT code", "energy_above_hull_meV_per_atom": 103, "magnetic_order": "antiferromagnetic"}, "notes_on_the_results": {"notes": ["Within 1.5 eV of the Fermi level the density of states, per eV and atom and averaged over about 0.1 eV, is highest (1.67) at −1.40 eV. It stays above half of that from −2.48 to −0.53 eV, which reaches beyond those 1.5 eV. Within 1.5 eV of the Fermi level it is lowest (0.25) at +0.80 eV.", "The remaining notes are on the crystal's structure and ground state.", "DFT often gives a metal weak moments that the real one lacks, so this one's may not be real."]}, "run_times": {"this_property": ["Our DFT code, r²SCAN single point with density of states, 2 runs (38 atoms, 5×5×5 k-mesh, 8×8×8 k-mesh for the density of states, spin-polarised): 3.8 to 5.4 min each on 16 vCPUs (Intel Xeon).", "Of these, the runs added for the analysis of the shells (methods run: r²SCAN) used 60 vCPU-minutes.", "Of these, the runs added for the analysis of the Fermi level (methods run: r²SCAN) used 86 vCPU-minutes.", "A calculation may also rest on runs that weren't added for it."]}}